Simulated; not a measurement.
{"formula": "MgMo3S4", "space_group": "P-1", "property": "effective masses", "method": {"name": "r²SCAN without spin–orbit coupling or phonons, as the bare bands' conductivity masses, averaged over each edge's carriers at 300 K", "program": "The DFT code and BoltzTraP2 26.3.1", "known_error": "In our tests against HSE06 with spin–orbit coupling, r²SCAN's mean masses were 8% off for the electrons of 12 semiconductors and 13% off for the holes of nine, which were mostly too light."}, "notes": ["A carrier's mass is the harmonic mean over directions.", "The distance to the next band is the least at one k-point, among the states within 0.1 eV of the edge.", "Coordinates of k are in the reciprocal axes of the conventional cell.", "The remaining notes are on the crystal's structure and ground state.", "The gap in r²SCAN is typically 20 to 30% too narrow, by our tests."], "caution": "Some of these results are doubtful; see the notes after them.", "structure": {"cell": {"a": 6.571, "b": 6.627, "c": 6.691, "alpha": 100.07, "beta": 90.94, "gamma": 98.09}, "sites": [["Mg", "2i", 0.0167, 0.209, 0.3973], ["Mo", "2i", 0.2306, 0.4043, 0.0438], ["Mo", "2i", 0.4164, 0.5313, 0.7359], ["Mo", "2i", 0.4589, 0.7718, 0.1039], ["S", "2i", 0.1441, 0.7061, 0.902], ["S", "2i", 0.2028, 0.1731, 0.7101], ["S", "2i", 0.2688, 0.6232, 0.3872], ["S", "2i", 0.364, 0.1384, 0.2106]], "relaxed_in": "r²SCAN", "starting_structure": "a calculated one from the Alexandria database"}, "values": {"electron_mass_mₑ": 0.93, "electron_masses_by_direction_mₑ": {"at 12° from c": 0.71, "at 15° from [1−10]": 0.79, "at 23° from [110]": 1.8}, "electron_density_of_states_mass_mₑ": 1.9, "effective_density_of_conduction_states_at_300_K_per_cm3": 6.8e+19, "conduction_bottom_at": "near k = (0.15, −0.23, 0.53)", "distance_to_the_next_conduction_band_eV": 0.25, "hole_mass_mₑ": 1.9, "hole_masses_by_direction_mₑ": {"at 17° from the normal to the ab plane": 1.3, "at 15° from a": 2.1, "at 23° from b": 2.9}, "hole_density_of_states_mass_mₑ": 3.0, "effective_density_of_valence_states_at_300_K_per_cm3": 1.3e+20, "valence_top_at": "near k = (0.27, 0.1, 0.17)", "distance_to_the_next_valence_band_eV": 0.12}, "ground_state": {"method": "r²SCAN", "program": "dft", "energy_above_hull_meV_per_atom": 0, "magnetic_order": "none"}, "notes_on_the_results": {"notes": ["A check of the slopes at some points suggests that the interpolation makes the holes about 10% too heavy."]}, "run_times": {"this_property": ["r²SCAN single point with band energies, 5 runs (16 atoms, 36 k-points): from 11 s (bands at 101 k-points) to 22 s (bands at 320 k-points) on 16 vCPUs (AMD EPYC), summing to 80 s.", "r²SCAN single point with band energies (16 atoms, 36 k-points, bands at 2 k-points): 13 s on 4 vCPUs (AMD EPYC).", "BoltzTraP2, band interpolation and Boltzmann transport (16 atoms, 6 bands, 606 irreducible k-points): 11 s on 4 vCPUs (AMD EPYC).", "Together these used 23 vCPU-minutes."]}}